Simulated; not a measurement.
{"formula": "ZnC2O4N4H6", "space_group": "Pc", "property": "band gap", "method": {"name": "HSE06, without phonons or spin–orbit coupling, but for the values that name the coupling", "program": "dft"}, "notes": ["HSE06's band edges were sought on its k-mesh, at points where the ground state's bands lie at or near their edges, and where its own levels pointed to a narrower gap. So a place that symmetry doesn't fix is usually taken from those bands, and is only rough.", "Coordinates of k are in the reciprocal axes of the conventional cell."], "structure": {"cell": {"a": 6.518, "b": 5.007, "c": 8.949, "beta": 108.02}, "sites": [["Zn", "2a", -0.0094, 0.2176, 0.005], ["C", "2a", 0.1756, 0.1063, 0.325], ["C", "2a", 0.6937, 0.39, 0.7241], ["O", "2a", 0.0279, 0.0092, 0.2106], ["O", "2a", 0.236, 0.0008, 0.4616], ["O", "2a", 0.603, 0.4956, 0.0956], ["O", "2a", 0.8584, 0.4817, 0.8302], ["N", "2a", 0.1935, 0.4741, 0.1624], ["N", "2a", 0.2816, 0.3298, 0.3028], ["N", "2a", 0.6017, 0.1583, 0.7565], ["N", "2a", 0.713, 0.01, 0.8905], ["H", "2a", 0.1211, 0.3549, 0.6843], ["H", "2a", 0.3175, 0.4777, 0.6198], ["H", "2a", 0.3854, 0.4229, 0.398], ["H", "2a", 0.4932, 0.0611, 0.6664], ["H", "2a", 0.6165, 0.0125, 0.4599], ["H", "2a", 0.7542, 0.1749, 0.3588]], "relaxed_in": "r²SCAN+rVV10", "starting_structure": "a measured one from the Crystallography Open Database"}, "values": {"band_gap_eV": 6.91, "gap_type": "indirect", "valence_top_at": "zone-boundary point k = (0.5, 0, 0)", "conduction_bottom_at": "near k = (0.07, 0, −0.33)", "least_direct_gap_eV": 7.04, "least_direct_gap_at": "near k = (0, 0, 0.42)", "band_gap_with_spin_orbit_eV": 6.9}, "ground_state": {"method": "r²SCAN+rVV10", "program": "dft", "energy_above_hull_meV_per_atom": 122, "band_gap_eV": 5.53, "magnetic_order": "none"}, "notes_on_the_results": {"notes": ["The gap with spin–orbit coupling is HSE06's, less the 0.01 eV that the coupling takes from the gap in r²SCAN on this structure.", "The remaining notes are on the crystal's structure and ground state.", "Its volume ends 6% smaller than in the measured structure from which it began. The calculation leaves out thermal and zero-point expansion."], "on_the_method": {"known_error": "In our tests on 19 crystals other than halides to which it gave over 6 eV, HSE06 missed the measured gap, mostly an edge of absorption, by 0.65 eV on average, and was usually too narrow."}}, "run_times": {"this_property": ["HSE06 single point with band energies (34 atoms, 24 k-points, bands at 7 k-points): 44 s on 16 vCPUs (AMD EPYC).", "r²SCAN single point (34 atoms, 36 k-points): 21 s on 4 vCPUs (AMD EPYC).", "r²SCAN single point (34 atoms, 150 k-points): 13 s on 16 vCPUs (AMD EPYC).", "r²SCAN single point with band energies, 3 runs (34 atoms, 36 k-points): from 8 s (bands at 22 k-points) to 19 s (bands at 98 k-points) on 16 vCPUs (AMD EPYC), summing to 40 s.", "r²SCAN+SOC single point with band energies (34 atoms, 36 k-points, with a search for the band edges over many further k-points): 91 s on 16 vCPUs (AMD EPYC).", "Together these used 52 vCPU-minutes.", "Of these, the runs added for a study of the band edges with spin–orbit coupling (methods run: r²SCAN, r²SCAN+SOC) used 40 vCPU-minutes.", "A calculation may also rest on runs that weren't added for it."]}}